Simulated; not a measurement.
{"formula": "FeIr2", "space_group": "Cmcm", "property": "magnetocrystalline anisotropy and orbital moments", "method": {"name": "r²SCAN with spin–orbit coupling, in the projected form, by second variation, summed by tetrahedra", "program": "dft", "known_error": "On 20 ferromagnetic metals in our tests, given their measured structures and orders, it had the measured easy direction for 16 and the anisotropy constant within a factor of two for 10, but another order can reverse its sign. r²SCAN has no unique form for spins that can tilt. On 60 random magnets with small cells, in the DFT code but with smearing, older PAW data and coarser k-meshes, the spin–orbit part in its multicollinear form, which we trust less, differed from the projected form's by a median of 21%, and had the other sign for 6. In the projected form, second variation came within 10% of self-consistent runs for 56 of the 58 of those that had both."}, "notes": ["With so heavy an element, second variation can be a third off a self-consistent result.", "The anisotropy is for 0 K, and includes the dipolar energy. We haven't tested the orbital moments against measurements.", "An element's sites are numbered as they come in the structure.", "The remaining notes are on the crystal's structure and ground state.", "r²SCAN puts the magnetic metals Cr, Fe and Co too low in energy beside many of their compounds, so one that has been made can seem unstable, most of all where that element is among its competing phases.", "r²SCAN can give a metal moments that are too large, or that the real one lacks, and can choose the wrong order."], "caution": "The crystal's structure or ground state is in some doubt; see the notes after the results.", "structure": {"cell": {"a": 3.709, "b": 11.455, "c": 3.842}, "sites": [["Fe", "4c", 0, 0.0854, 0.25], ["Ir", "4c", 0, 0.4184, 0.25], ["Ir", "4c", 0, 0.7492, 0.25]], "relaxed_in": "r²SCAN", "starting_structure": "a calculated one from the Alexandria database"}, "values": {"anisotropy_constant_MJ_per_m3": 1.74, "anisotropy_energy_meV_per_magnetic_atom": 0.44, "easy_axis": "[0 −0.31 1]", "hard_axis": "[0 0.36 1]", "direction_is_clear_of_the_k_point_error": true, "orbital_moments_μB": {"spins along [0 −0.31 1]": {"Fe": 0.098, "Ir1": 0.03, "Ir2": 0.042}, "spins along a": {"Fe": 0.086, "Ir1": 0.017, "Ir2": 0.026}}}, "ground_state": {"method": "r²SCAN", "program": "dft", "energy_above_hull_meV_per_atom": 52, "magnetic_order": "antiferromagnetic"}, "notes_on_the_results": {"notes": ["In the calculated order, spins are opposed in half of the Fe–Fe pairs at 2.74 Å and in none at 3.71 Å. The real crystal's pattern can be another.", "Spin–orbit coupling is added to the collinear state by second variation. In r²SCAN the spin moments within atomic spheres are Fe ±3.12, Ir2 ±0.08 μB.", "The easiest direction is [0 −0.31 1]. Spins along a cost 0.44 meV per magnetic atom more, and along [0 0.36 1], the hardest, 3.78. The barrier between the first two is K = 1.74 MJ/m³, to within about 0.36 from the k-points and how they are summed. The order has less symmetry than the crystal, and these directions are for one of its domains.", "In meV per magnetic atom, the energy along a less that along [0 −0.31 1] is made of +0.259 from spin–orbit coupling in second variation with smearing, +0.186 from removing the smearing and −0.001 from the dipolar fields between the atoms (without a sample's shape). Half the change in each element's spin–orbit energy is Fe +0.215, Ir −0.418. That splits what two elements cause together equally between them, and would add up to the first part if second order were exact. Here the shares add up to −0.203, which is far from it, so they are at best a rough guide to which element causes the anisotropy.", "Orbital moments are means over a site's atoms, projected on orthogonalised (Löwdin) atomic orbitals, in second variation, and positive where parallel to the atom's spin.", "The dipolar part is summed over the spin density of the run without spin–orbit coupling. It leaves out each atom's field on itself, taking an atom to be all the points that lie nearest to it.", "In its projected form, r²SCAN sees the spin density only along the direction that is being tested, so a tilt of the spins away from that direction has no exchange field.", "The finest k-mesh has 6,480 points. The directions' energies are summed on it by tetrahedra, which have no smearing but converge more slowly with the k-mesh. The density, the spin and orbital moments and the elements' shares have a Gaussian smearing of 0.1 eV. The PAW data and the cutoff, of 627 eV, are the defaults of the DFT code.", "The remaining notes are on the crystal's structure and ground state.", "In its magnetic order, a distortion shifts atoms by up to 0.01 Å, which is averaged out in the structure that is given."]}, "run_times": {"this_property": ["r²SCAN single point (12 atoms, 240 k-points, spin-polarised): 26 s on 8 vCPUs (Intel Xeon).", "NumPy and SciPy, dipolar sum over the spin density: 4 s on 8 vCPUs (Intel Xeon).", "r²SCAN single point with force-theorem magnetic anisotropy, continued from the converged state, 2 runs (12 atoms, 240 k-points, spin-polarised): 9.5 min (1,920-point k-mesh for the non-self-consistent bands) and 21 min (6,480-point k-mesh for the non-self-consistent bands) on 8 vCPUs (Intel Xeon).", "Together these used 4.1 vCPU-hours."]}}